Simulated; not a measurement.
{"formula": "MnNbO4", "space_group": "Pm", "property": "band gap", "method": {"name": "HSE06, without phonons or spin–orbit coupling", "program": "dft", "known_error": "In our tests on 44 magnetic insulators of 3d metals, HSE06 missed the measured gap, mostly an edge of absorption, by 0.7 eV on average, and was usually too wide."}, "notes": ["HSE06's band edges were sought on its k-mesh, at points where the ground state's bands lie at or near their edges, and where its own levels pointed to a narrower gap. So a place that symmetry doesn't fix is usually taken from those bands, and is only rough.", "Excitations within a partly filled d shell can absorb light far below this gap.", "Coordinates of k are in the reciprocal axes of the conventional cell.", "The remaining notes are on the crystal's structure and ground state.", "r²SCAN+U can choose the wrong magnetic order, or give one to a crystal that really has none."], "caution": "The crystal's structure or ground state is in some doubt; see the notes after the results.", "structure": {"cell": {"a": 4.607, "b": 5.727, "c": 5.388, "beta": 96.54}, "sites": [["Mn", "2c", 0, 0.2426, 0], ["Nb", "1a", 0.4553, 0, 0.5294], ["Nb", "1b", 0.9366, 0.5, 0.4847], ["O", "1a", 0.2106, 0, 0.1843], ["O", "1a", 0.7684, 0, 0.8295], ["O", "1b", 0.1718, 0.5, 0.1928], ["O", "1b", 0.8071, 0.5, 0.8226], ["O", "2c", 0.2468, 0.246, 0.6523], ["O", "2c", 0.7154, 0.2468, 0.3615]], "relaxed_in": "r²SCAN+U (U = 1.7 eV on Mn)", "starting_structure": "a calculated one from the Alexandria database"}, "values": {"band_gap_eV": 3.26, "gap_type": "indirect", "valence_top_at": "zone-boundary point k = (0, 0.5, 0.5)", "conduction_bottom_at": "near k = (0.39, 0.5, −0.03)", "least_direct_gap_eV": 3.5, "least_direct_gap_at": "near k = (0.26, 0.5, −0.27)", "sizes_of_the_largest_moments_within_atomic_spheres_μB": {"Mn": 3.3}}, "ground_state": {"method": "r²SCAN+U", "program": "dft", "energy_above_hull_meV_per_atom": 70, "band_gap_eV": 1.91, "magnetic_order": "antiferromagnetic"}, "notes_on_the_results": {"notes": ["The remaining notes are on the crystal's structure and ground state.", "Another structure of this formula, one built by analogy in space group Cmmm, lies 50 meV per atom below the crystal."]}, "run_times": {"this_property": ["HSE06 single point with band energies (12 atoms, 54 k-points, bands at 9 k-points, spin-polarised): 56 s on 16 vCPUs (Intel Xeon)."]}}